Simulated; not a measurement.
{"defect": "C in place of Si", "passivant": "H", "place": "3.2 Å into the Si from interface 1, the upper (001) face of Si under HfO₂", "stack": "HfO₂ on Si(001)", "series": ["H beside an impurity on one Si site of Si (at Si85) in a stack of HfO₂ on Si(001), by the impurity"], "model": "The clean cell has 237 atoms and is 10.9 × 10.9 Å in the plane. It repeats 17 Å of Si and 14 Å of amorphous HfO₂, with no vacuum. The cell is a periodic stack of 17 Å of Si(001), at its own r²SCAN lattice in the plane, and 14 Å of amorphous HfO₂, of about 10.0 g/cm³. The channel's two faces have 24 Si–O and 4 Si–H bonds, and 2 Si–Si between their own atoms. The film has just enough oxygen to close every shell. The learned potentials NEP89 and PET-MAD melted the film and cooled it over about 160 ps, with restraints that kept the faces' chosen bonds, the layers and a small dipole, and kept it from crystallising. It was chosen from several such quenches for a clean gap and a weak field in the channel, in r²SCAN. r²SCAN made and undid 24 defects in it, to let it settle, and relaxed its atoms and its period. A real interface has many local structures, and this is only one model.", "method": "Plane-wave PAW DFT in our DFT code, with waves that fade out about a cutoff of 510 eV and end at 561, the one k-point (¼, ¼, ¼) and 0.01 eV of Gaussian smearing. The meta-GGA r²SCAN and the screened hybrid HSE06 each relaxed all the atoms, at a fixed lattice. The learned potential PET-MAD, which knows no charge, relaxed 50 starts of the bare defect and 80 with the passivant, and proposed their forms. Rough neutral single points, and then the relaxed states' orbitals, suggested which charges could be stable with the Fermi level between about -0.3 and 1.4 eV on HSE06's scale below. No charge past ±4 was tried, nor past ±2 in a cell that differs from the clean one only by an O atom or an added H. r²SCAN relaxed the likeliest forms, and any that were built by rule, with the charge +2, +1, 0, −1 or −2 when bare and +3, +2, +1, 0, −1, −2 or −3 with the passivant. In each charge that the bare defect or the passivated one held, it also relaxed any new form among the lowest two that another learned potential found from those forms and 32 or more distortions. For the bare and the passivated defect that search had two rounds, whose starts and forms are counted together, repeats included. The second had more and other distortions, and handed up to twice as many forms to r²SCAN. HSE06 relaxed the lowest of them, and further starts. Each charge's lowest state was then solved again with a free spin and a search for lower electronic states. A charge counts only if it stays at the defect, and its periodic images are removed by this study's own solution of Komsa and Pasquarello's model for layered dielectrics. The single points are only of the charges that HSE06 holds. So small a cell can't show a shallow level. A layer's band edges are calculated apart, in the same functional on a k-mesh, and lined up by the potential at its inner atoms. They are the bulk material's, and lack a thin layer's confinement, though a monolayer's are those of the lone sheet. A crystal's have r²SCAN's shift from spin–orbit coupling, which nothing else has, and a glass's lie in the tails of its bands. No energy has vibrations or temperature.", "known_errors": "Against 10 measured activation energies of H₂'s reaction with dangling bonds and of the H's loss, with zero-point terms, HSE06 was 0.35 eV off on average (16% of their size). That missed our marks, but beat predicting no change between like cases. The others' mean misses were: HISS 0.36 eV (17%), r²SCAN 0.39 eV (18%). At the Si and Ge of a channel, its barriers counted from H₂ in the gas were on average 0.33 eV too low (21%), and its energies to free an H atom 0.48 eV too high (18%). Some of the measured barriers count from H₂ dissolved in the oxide, which could move that first error by 0.1 eV (6%) either way. Those are all in Si, SiGe, SiC or SiO₂, and no other material's, passivant's or step's energy was checked. r²SCAN's anharmonic X–H stretches were on average 2.6% from 12 measured ones, some of them on free surfaces. That failed our check, as it did no better between like cases than predicting no change. Against 10 measured levels of dangling bonds at Si and SiC under SiO₂, HSE06 was 0.58 eV off on average (28% of the gap). That failed our check, as it did no better between like cases than predicting no change. On Si its +1/0 levels were on average 0.31 eV too low (28%), and its 0/−1 levels 0.13 eV too high (12%). On SiC those of a C adatom over a second-layer C, which may not be the measured centre, were 2.01 eV too high (62%). Against 46 measured levels of main-group defects in bulk crystals, placed in the middle of such stacks' channels, HSE06 gave a value for 43, and was 0.13 eV off on average (7% of the gap). That missed our marks, but beat predicting no change between like cases. Against 24 measured levels of transition metals placed likewise, HSE06 was 0.18 eV off on average (13% of the gap). That passed our check. Against 9 measured levels in insulators, which are less surely assigned, HSE06 gave a value for 7, and was 0.54 eV off on average (8% of the insulator's calculated gap), mostly too low. That missed our marks, but beat predicting no change between like cases. Against 36 measured valence offsets at insulators, HSE06 was 0.73 eV off on average (36% of their size), mostly too low. That missed our marks, but beat predicting no change between like cases. HSE06's isotropic hyperfine couplings were a median of 22% from 9 measured ones. That missed our marks, but beat predicting no change between like cases. This stack's HSE06 barrier for holes from Si into amorphous HfO₂, as a mean over its interfaces, is 0.20 eV (8%) under the median of 6 laboratories' measurements, which span 0.6 eV. This stack's HSE06 barrier for electrons from the valence edge of Si into amorphous HfO₂, as a mean over its interfaces, is 0.07 eV (2%) under one laboratory's measurement. A 4×4 k-mesh moved r²SCAN's formation energies of seven defects by up to 0.03 eV (about 1%) in a stack on Si that is 12 Å wide, and a Si vacancy's by 0.18 eV (about 5%) in one of 11 Å. The search for forms had one round unless the method says two, and it can miss a lower one, above all in a glass. After one round, a harder search put some charge over 0.1 eV lower in r²SCAN in 18 of 70 random defects, by 0.55 eV on average (19% of those formation energies) and up to 1.3. After two, a third round did so in 8 of 50 others, by 0.47 eV on average (23% of those formation energies) and up to 1.0. A state with fewer than two unpaired electrons had our DFT code's light search for lower electronic states, and its standard one lowered none of 180 such states. In 139 defects, VASP's r²SCAN levels on the same structures differed by 0.02 eV on average (0.8% of the first layer's HSE06 gap). In 73 cases drawn at random, a wider search from another seed found a passivated form over 0.1 eV lower in r²SCAN for 21, by up to 3.44 eV (74% of its binding energy). In 69 cases, VASP's r²SCAN binding energy on the same structures differed by 0.03 eV on average (0.5%).", "notes": ["In HSE06's charge +1 the passivant isn't bonded to C238, as it is in the rest. A level between the two sorts moves the passivant, which may have a barrier.", "The lone interstitial: In HSE06's charge +1 it brings the new bonds Si36–H238 and Si43–H238. In HSE06's charge −1 it brings the new bond Si55–H238.", "Bare: Other charges were tried only in r²SCAN, which gave none that HSE06 took up. This cell can't show a shallow level.", "With the passivant: In charge +1 it lies 0.7 Å into the Si from interface 1, the upper (001) face of Si under HfO₂.", "With the passivant: At a level outside the gap of Si, one of the two charges would in time give its carrier to those bands. It stays at the defect here, since this thin cell's gap is wider or its own atoms hold it."], "conventions": "Edges, levels and orbitals count from each functional's own valence edge of Si, where that layer comes nearest to the bare defect, though a lone interstitial inside that layer counts from the edge at its own place. A built-in field makes that edge vary with depth, which moves any energy that changes the charge. A binding energy is what it takes to remove the passivant, and a reaction energy is negative where passivation gives energy off. An energy at an edge or at mid-gap has the Fermi level there in Si, and each defect in its lowest held charge. Atoms keep their numbers in the clean stack, added ones follow those, and z runs across the layers. Each near atom is at its periodic image nearest the defect, so a bond may cross the cell's edge. An IAO charge is an atom's charge in our DFT code's intrinsic atomic orbitals.", "band_edges_eV": {"HSE06": {"Si": {"valence": 0.0, "conduction": 1.13}, "amorphous HfO₂": {"valence": -2.21, "conduction": 3.35}}, "HISS": {"Si": {"valence": 0.0, "conduction": 1.41}, "amorphous HfO₂": {"valence": -2.53, "conduction": 3.82}}, "TASK": {"Si": {"valence": 0.0, "conduction": 1.0}, "amorphous HfO₂": {"valence": -1.94, "conduction": 3.38}}, "r²SCAN": {"Si": {"valence": 0.0, "conduction": 0.76}, "amorphous HfO₂": {"valence": -1.7, "conduction": 2.75}}, "G₀W₀ from HSE06, in the bulk crystal, on HSE06's scale, with no like correction to the defect's levels": {"known_error": "G₀W₀'s edges aren't shown to be better than the hybrids'. It has no vertex terms or vibrations, its gap of Si is 1.41 eV, or 26% over the 1.12 measured at room temperature, and a start from r²SCAN made seven crystals' gaps 6 to 15% narrower.", "Si": {"valence": -0.55, "conduction": 0.86}}}, "binding_energy_eV": {"against a free H atom": {"with both in charge 0": {"HSE06": 1.86, "HISS": 2.02, "r²SCAN": 2.01}, "at the valence edge": {"HSE06": 3.41, "HISS": 3.69, "r²SCAN": 3.12}, "at mid-gap": {"HSE06": 2.84, "HISS": 2.98, "r²SCAN": 2.74}, "at the conduction edge": {"HSE06": 2.33, "HISS": 2.46, "r²SCAN": 2.37}}, "against interstitial H, as found at one place 7.9 Å into the Si": {"at the valence edge, where HSE06 gives that the charge +1": {"HSE06": 1.97, "r²SCAN": 1.84}, "at mid-gap, where HSE06 gives that the charge +1": {"HSE06": 1.97, "r²SCAN": 1.84}, "at the conduction edge, where HSE06 gives that the charge −1": {"HSE06": 1.38, "r²SCAN": 1.46}}}, "reaction_energy_at_mid-gap_eV": {"exchanging atoms with H₂ molecules": {"HSE06": -0.58, "HISS": -0.72, "r²SCAN": -0.41}}, "effect on the gap of Si": {"bare, it is neutral across the gap; with the passivant, it has a deep level in the gap": ["HSE06", "HISS", "TASK"], "bare, it is neutral across the gap; with the passivant, it has the charge +1 across the gap, as a fixed charge or an ionised donor": ["r²SCAN"]}, "lowest_held_charges_as_the_Fermi_level_rises_through_that_gap": {"bare": {"HSE06": ["0"], "HISS": ["0"], "TASK": ["0"], "r²SCAN": ["0"]}, "passivated": {"HSE06": ["+1", "−1"], "HISS": ["+1", "−1"], "TASK": ["+1", "−1"], "r²SCAN": ["+1"]}}, "charge_transition_levels_eV": {"bare": "No deep level was found.", "passivated": {"+1/0, which are never the lowest together in HSE06": {"HSE06": 1.55, "HISS": 1.67, "TASK": 1.38, "r²SCAN": 1.12}, "+1/−1": {"HSE06": 1.1, "HISS": 1.32, "TASK": 0.96, "r²SCAN": 0.78}, "0/−1, which are never the lowest together in HSE06": {"HSE06": 0.66, "HISS": 0.97, "TASK": 0.53, "r²SCAN": 0.44}}}, "agreement_of_the_functionals": {"spread_of_the_binding_energy_at_mid-gap": "0.24 eV, or 8% of HSE06's binding energy", "all_give_the_reaction_with_the_elements_one_sign": true}, "bare_at_mid-gap_in_HSE06": [{"charge": "0", "net_spin_moment_mu_B": 0, "atoms": [{"atom": "C238", "bonds_angstrom": {"Si74": 1.983, "Si77": 1.996, "Si93": 2.017, "Si90": 2.019}, "bond_angles_degrees": [102.9, 106.5, 111.2, 111.9, 112.2, 112.2], "iao_charge": -0.82}], "new_bonds_angstrom": {"Si74–C238": 1.98, "Si77–C238": 2.0, "Si90–C238": 2.02, "Si93–C238": 2.02}, "largest_move_of_a_host_atom_angstrom": {"within 5 Å": 0.42, "beyond": 0.25}, "included_correction_for_periodic_images_eV": 0.0}], "passivated_in_HSE06": [{"charge": "+1", "net_spin_moment_mu_B": 0, "atoms": [{"atom": "C238", "bonds_angstrom": {"Si74": 1.989, "Si77": 2.004, "Si93": 2.021, "Si90": 2.029}, "bond_angles_degrees": [103.7, 105.6, 110.8, 112.0, 112.4, 112.6], "iao_charge": -0.81}, {"atom": "H239", "bonds_angstrom": {"O177": 0.962}, "iao_charge": 0.38}, {"atom": "Hf166", "bonds_angstrom": {"O139": 2.054, "O219": 2.063, "O132": 2.075, "O226": 2.096, "O229": 2.137, "O178": 2.139}, "iao_charge": 1.55, "iao_charge_in_the_clean_stack": 1.59}, {"atom": "O177", "bonds_angstrom": {"H239": 0.962, "Hf138": 2.129, "Hf163": 2.171}, "bond_angles_degrees": [109.1, 124.4, 126.2], "iao_charge": -0.75, "iao_charge_in_the_clean_stack": -0.79}], "new_bonds_angstrom": {"Si74–C238": 1.99, "Si77–C238": 2.0, "Si90–C238": 2.03, "Si93–C238": 2.02, "O177–H239": 0.96}, "broken_bonds_angstrom": {"Hf166–O177": 3.08}, "largest_move_of_a_host_atom_angstrom": {"within 5 Å": 0.51, "beyond": 0.18}, "included_correction_for_periodic_images_eV": -0.1, "near_atoms_angstrom": {"C238": [0.12, 0.12, -0.03], "Si90": [-0.97, -1.05, 1.22], "Si74": [-1.02, 1.26, -1.2], "Si77": [1.25, -0.96, -1.28], "Si93": [1.23, 1.26, 1.22], "Si98": [-2.18, 0.38, 2.72], "Si102": [2.5, -0.26, 2.49], "Si82": [-2.52, -2.54, 0.06], "Si101": [0.43, -2.52, 2.58], "Si66": [-2.52, 0.1, -2.65], "Si84": [-2.42, 2.75, 0.0], "Si69": [0.1, -2.54, -2.65], "Si86": [2.77, -2.46, -0.31], "Si71": [0.17, 2.75, -2.65], "O107": [1.54, -1.43, 3.21], "Si70": [2.8, 0.17, -2.68], "Si88": [2.8, 2.75, 0.07], "O105": [-1.18, 1.5, 3.45], "H239": [1.31, 0.05, 4.88], "O177": [0.87, 0.64, 5.5], "O226": [-0.57, -1.59, 5.92], "Hf138": [-1.16, 0.52, 6.14], "O139": [2.98, -1.7, 5.74], "Hf163": [1.76, 2.45, 6.31], "Hf166": [1.26, -2.13, 6.78], "O132": [0.31, -3.96, 6.54], "O219": [2.16, -0.74, 8.01], "O229": [0.14, -2.29, 8.59], "O178": [2.44, -3.6, 7.8]}}, {"charge": "0", "net_spin_moment_mu_B": 1, "atoms": [{"atom": "C238", "bonds_angstrom": {"H239": 1.109, "Si74": 1.945, "Si77": 1.967, "Si93": 1.98}, "bond_angles_degrees": [102.3, 102.6, 103.1, 112.9, 116.2, 117.0], "iao_charge": -0.82}, {"atom": "H239", "bonds_angstrom": {"C238": 1.109}, "iao_charge": 0.16}, {"atom": "Si90", "bonds_angstrom": {"Si82": 2.327, "Si101": 2.342, "Si98": 2.347}, "bond_angles_degrees": [117.9, 119.0, 123.1], "iao_charge": -0.24, "iao_charge_in_the_clean_stack": -0.19}], "new_bonds_angstrom": {"Si74–C238": 1.94, "Si77–C238": 1.97, "Si93–C238": 1.98, "C238–H239": 1.11}, "largest_move_of_a_host_atom_angstrom": {"within 5 Å": 0.65, "beyond": 0.17}, "hirshfeld_spins": {"Si90": 0.54}, "hyperfine_couplings_MHz": [{"atom": "Si90", "isotope": "Si-29", "isotropic": -104.3, "principal_values": [-251.6, -31.0, -30.3]}, {"atom": "C238", "isotope": "C-13", "isotropic": 41.5, "principal_values": [35.8, 35.9, 52.8]}, {"atom": "Si91", "isotope": "Si-29", "isotropic": -41.8, "principal_values": [-48.6, -39.2, -37.5]}, {"atom": "Si101", "isotope": "Si-29", "isotropic": 23.5, "principal_values": [20.6, 22.6, 27.4]}], "localised_orbitals": [{"eV": 1.12, "spin": "down", "filling": 0.0, "share_on_the_near_atoms": 0.66, "largest_shares": {"Si90": 0.33, "H239": 0.09}}], "included_correction_for_periodic_images_eV": 0.0}, {"charge": "−1", "net_spin_moment_mu_B": 0, "atoms": [{"atom": "C238", "bonds_angstrom": {"H239": 1.104, "Si74": 1.943, "Si77": 1.967, "Si93": 1.978}, "bond_angles_degrees": [103.1, 103.4, 104.1, 112.6, 115.4, 116.1], "iao_charge": -0.83}, {"atom": "H239", "bonds_angstrom": {"C238": 1.104}, "iao_charge": 0.19}, {"atom": "O123", "bonds_angstrom": {"Si5": 1.634, "Hf169": 2.052}, "bond_angles_degrees": [139.0], "iao_charge": -0.87, "iao_charge_in_the_clean_stack": -0.88}, {"atom": "Hf211", "bonds_angstrom": {"O184": 1.985, "O181": 1.988, "O175": 2.048, "O131": 2.055, "O202": 2.084}, "iao_charge": 1.54, "iao_charge_in_the_clean_stack": 1.56}], "new_bonds_angstrom": {"Si74–C238": 1.94, "Si77–C238": 1.97, "Si93–C238": 1.98, "C238–H239": 1.1}, "broken_bonds_angstrom": {"O123–Hf211": 3.06}, "largest_move_of_a_host_atom_angstrom": {"within 5 Å": 1.22, "beyond": 0.42}, "included_correction_for_periodic_images_eV": 0.02}], "hydrogen's_vibrations_in_r²SCAN": {"charge": "+1", "stretches_with_only_that_bond's_atoms_moving_per_cm": [{"bond": "O177–H239", "length_angstrom": 0.965, "with_H": {"harmonic": 3726, "anharmonic_fundamental": 3534}, "with_D": {"harmonic": 2713, "anharmonic_fundamental": 2611}}], "harmonic_modes_of_its_H_with_all_other_atoms_held_per_cm": [525, 791, 3618], "their_zero_point_energy_eV": {"H": 0.306, "D": 0.216}}, "higher_forms_with_the_passivant": {"charge +1": {"r²SCAN": [{"eV_higher": 0.79, "net_spin_moment_mu_B": 0, "new_bonds_angstrom": {"Si74–C238": 1.99, "Si77–C238": 2.01, "Si90–C238": 2.03, "Si93–C238": 2.02, "O139–H239": 0.97}}, {"eV_higher": 0.97, "net_spin_moment_mu_B": 0, "new_bonds_angstrom": {"Si74–C238": 2.0, "Si77–C238": 2.01, "Si90–C238": 2.04, "Si93–C238": 1.93, "Si93–H239": 1.61, "Si103–H239": 1.69}, "broken_bonds_angstrom": {"Si93–Si103": 3.28, "O109–Hf138": 3.08}}, {"eV_higher": 1.2, "net_spin_moment_mu_B": 0, "new_bonds_angstrom": {"Si74–C238": 1.97, "Si90–C238": 1.99, "Si93–C238": 1.99, "C238–H239": 1.11}}, {"eV_higher": 1.47, "net_spin_moment_mu_B": 0, "new_bonds_angstrom": {"Si74–C238": 1.98, "Si77–C238": 1.98, "Si90–C238": 1.99, "C238–H239": 1.15}, "broken_bonds_angstrom": {"O109–Hf138": 2.93}}, {"eV_higher": 1.6, "net_spin_moment_mu_B": 0, "new_bonds_angstrom": {"Si71–H239": 1.61, "Si74–C238": 1.93, "Si74–H239": 1.61, "Si77–C238": 2.02, "Si90–C238": 2.03, "Si93–C238": 2.04}, "broken_bonds_angstrom": {"Si71–Si74": 3.17, "O109–Hf138": 2.94}}, {"eV_higher": 1.78, "net_spin_moment_mu_B": 0, "new_bonds_angstrom": {"Si74–C238": 2.01, "Si77–C238": 1.94, "Si77–H239": 1.6, "Si86–H239": 1.57, "Si90–C238": 2.03, "Si93–C238": 2.04}, "broken_bonds_angstrom": {"Si77–Si86": 3.02, "O109–Hf138": 2.96, "O112–Hf154": 2.83}}, {"eV_higher": 2.18, "net_spin_moment_mu_B": 0, "new_bonds_angstrom": {"Si74–C238": 2.0, "Si77–C238": 2.0, "Si77–H239": 1.53, "Si90–C238": 1.99, "Si93–C238": 2.0}, "broken_bonds_angstrom": {"Si77–Si86": 2.71}}]}, "charge 0": {"r²SCAN": [{"eV_higher": 0.04, "net_spin_moment_mu_B": 1, "new_bonds_angstrom": {"Si74–C238": 1.96, "Si77–C238": 1.96, "Si90–C238": 1.99, "C238–H239": 1.11}}, {"eV_higher": 0.13, "net_spin_moment_mu_B": 1, "new_bonds_angstrom": {"Si74–C238": 1.95, "Si90–C238": 1.99, "Si93–C238": 1.98, "C238–H239": 1.12}}, {"eV_higher": 0.28, "net_spin_moment_mu_B": 1, "new_bonds_angstrom": {"Si77–C238": 1.97, "Si90–C238": 1.98, "Si93–C238": 1.99, "C238–H239": 1.12}}, {"eV_higher": 0.51, "net_spin_moment_mu_B": 1, "new_bonds_angstrom": {"Si74–C238": 1.98, "Si77–C238": 1.97, "Si90–C238": 2.03, "Si93–C238": 1.94, "Si103–H239": 1.49}, "broken_bonds_angstrom": {"Si93–Si103": 3.21}}, {"eV_higher": 0.64, "net_spin_moment_mu_B": 1, "new_bonds_angstrom": {"Si74–C238": 1.95, "Si77–C238": 1.97, "Si93–C238": 1.98, "C238–H239": 1.1}}, {"eV_higher": 0.89, "net_spin_moment_mu_B": 1, "new_bonds_angstrom": {"Si74–C238": 1.99, "Si77–C238": 1.95, "Si90–C238": 2.03, "Si93–C238": 1.95, "Si93–H239": 1.5}, "broken_bonds_angstrom": {"Si93–Si103": 3.04}}, {"eV_higher": 1.08, "net_spin_moment_mu_B": 1, "new_bonds_angstrom": {"Si74–C238": 2.0, "Si77–C238": 2.02, "Si77–H239": 1.57, "Si90–C238": 2.0, "Si93–C238": 1.99}}, {"eV_higher": 1.55, "net_spin_moment_mu_B": 1, "new_bonds_angstrom": {"Si74–C238": 2.0, "Si77–C238": 2.0, "Si79–H239": 1.62, "Si90–C238": 2.03, "Si93–C238": 2.03}}]}, "charge −1": {"r²SCAN": [{"eV_higher": 0.43, "net_spin_moment_mu_B": 0, "new_bonds_angstrom": {"Si74–C238": 1.97, "Si77–C238": 1.96, "Si90–C238": 1.99, "C238–H239": 1.1}}, {"eV_higher": 0.61, "net_spin_moment_mu_B": 0, "new_bonds_angstrom": {"Si74–C238": 1.94, "Si77–C238": 1.95, "Si93–C238": 1.96, "C238–H239": 1.1}}, {"eV_higher": 0.92, "net_spin_moment_mu_B": 0, "new_bonds_angstrom": {"Si74–C238": 2.0, "Si77–C238": 1.95, "Si90–C238": 1.99, "Si93–C238": 2.04, "Si93–H239": 1.65}}, {"eV_higher": 0.97, "net_spin_moment_mu_B": 0, "new_bonds_angstrom": {"Si74–C238": 2.01, "Si74–H239": 1.77, "Si77–C238": 2.03, "Si77–H239": 1.7, "Si90–C238": 1.99, "Si93–C238": 1.98}}, {"eV_higher": 1.44, "net_spin_moment_mu_B": 0, "new_bonds_angstrom": {"Si71–H239": 1.81, "Si74–C238": 1.99, "Si77–C238": 2.01, "Si90–C238": 2.01, "Si93–C238": 2.02}}]}}, "charges_tried_and_not_held_with_the_passivant": {"r²SCAN": {"+3": "a hole lay in the stack's own filled states, wholly or in part", "+2": "a hole lay in the stack's own filled states, wholly or in part", "−2": "an electron lay in the stack's own empty states, wholly or in part", "−3": "an electron lay in the stack's own empty states, wholly or in part"}}, "run_times": ["r²SCAN relaxation in our DFT code, 27 runs (237 to 238 atoms): 115 to 728 s each on 16 vCPUs (AMD EPYC, Intel Xeon).", "search of the defect's forms with the learned potential PET-MAD, 6 runs (237 to 238 atoms): 250 to 566 s each on 16 vCPUs (AMD EPYC, Intel Xeon).", "r²SCAN single point with a search for lower states in our DFT code, 4 runs (237 to 238 atoms): 243 to 1,078 s each on 16 vCPUs (AMD EPYC, Intel Xeon).", "r²SCAN rough single points on the proposed forms in our DFT code, 18 runs (237 to 238 atoms): 52 to 242 s each on 16 vCPUs (AMD EPYC, AMD EPYC 9755, Intel Xeon, Intel Xeon 6975P-C).", "r²SCAN relaxation in our DFT code, 64 runs (237 to 238 atoms): 13 to 36 s each on one H100.", "relaxations with a learned potential, and not DFT, 15 runs (237 to 238 atoms): 5 to 15 s each on one shared H100.", "r²SCAN single point with a search for lower states in our DFT code, 6 runs (237 to 238 atoms): 16 to 25 s each on one H100.", "HSE06 relaxation in our DFT code (237 atoms): 712 s on 16 vCPUs (AMD EPYC).", "HSE06 single point with a search for lower states in our DFT code (237 atoms): 1,194 s on 32 vCPUs (AMD EPYC).", "HSE06 relaxation in our DFT code, 5 runs (237 to 238 atoms): 22 to 59 s each on one H100.", "HSE06 single point with a search for lower states in our DFT code, 4 runs (237 to 238 atoms): 57 to 66 s each on one H100.", "HISS single point with a search for lower states in our DFT code, 4 runs (237 to 238 atoms): 68 to 79 s each on one H100.", "HISS single point with a search for lower states in our DFT code (237 atoms): 1,365 s on 32 vCPUs (AMD EPYC).", "TASK single point with a search for lower states in our DFT code, 4 runs (237 to 238 atoms): 16 to 18 s each on one H100.", "TASK single point with a search for lower states in our DFT code (237 atoms): 240 s on 16 vCPUs (AMD EPYC).", "r²SCAN displacements of hydrogen in our DFT code (238 atoms): 989 s on 16 vCPUs (AMD EPYC 9755).", "HSE06 relaxation in our DFT code, 6 runs (238 atoms): 20 to 39 s each on one H200.", "HSE06 single point with a search for lower states in our DFT code, 3 runs (238 atoms): 57 to 67 s each on one H200."]}